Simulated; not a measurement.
{"series": "Core levels after adsorption of AlMe3 on hydroxylated Al₂O₃", "what_changes": "its form and face", "about": "These values are gathered from the members' own records, and the series may have further members that aren't given here. A pair of members is compared in the methods that have both. The methods disagree on it if two put it in opposite orders, each by more than any stated margin, and it's otherwise too close to tell if one is within that margin. Signs are counted likewise. A percentage is null where the mean size is within the margin. Agreement between methods doesn't show that they're right.", "quantities": [{"quantity": "Al 2p3/2 binding energy from the clean face's vacuum level, in eV", "methods_and_checks": ["Plane-wave PAW DFT in VASP 6.6.1, as the difference of total energies with and without a core hole, corrected on a surface for the hole's periodic images. Each functional takes the same structure, which r²SCAN+rVV10 in our DFT code relaxed, mostly from a learned potential's proposal. Each element's binding energies are tied to one measured line, so the functionals' agreement on their size shows little, and it's their changes between members that test them. The runs have a frozen core, and on our test molecules r²SCAN's 2p shifts of Al, Si, P and S were on average 6 to 7% larger than all-electron PySCF's, by up to 0.6 eV, and some metals' were off by as large a share or more. A small shift whose initial- and final-state parts nearly cancel can be off by a larger one. A member with unlike atoms of an element gives the sort that its note names. Unless the quantity names an element, that atom can be of another element from one member to the next, as the one that binds comes first. Outside metals each face has its own zero, its vacuum level, so a change of binding energy between faces includes that of their potentials, and spectra wouldn't show it as it stands. Members can differ in their site and coverage, and their own records have the known errors."], "members": [{"member": "hydroxylated α-Al₂O₃(0001), with 15.3 bridging OH per nm²", "note": "2p3/2 of Al in AlMe3, bonded to 3 C, and to O of the surface; its sort is unchecked against measurements", "r²SCAN": 76.88, "HSE06": 76.8, "PBEsol": 76.8}, {"member": "amorphous Al₂O₃ with 7.2 OH per nm²", "note": "2p3/2 of Al in AlMe3, bonded to 3 C, and to O of the surface; its sort is unchecked against measurements", "r²SCAN": 77.0, "HSE06": 76.92, "PBEsol": 76.91}], "agreement": {"margin": 0.1, "all methods": {"on_each_member's_sign": {"agree": 2, "disagree": 0}, "on_each_pair's_order": {"agree": 1, "disagree": 0}}, "HSE06 against r²SCAN": {"on_each_member's_sign": {"agree": 2, "disagree": 0}, "on_each_pair's_order": {"agree": 1, "disagree": 0}, "mean_difference": -0.08, "mean_absolute_difference_as_percent_of_the_mean_size": 0.1, "mean_absolute_difference_in_changes_between_members_as_percent_of_their_mean_size": 0.0}, "PBEsol against r²SCAN": {"on_each_member's_sign": {"agree": 2, "disagree": 0}, "on_each_pair's_order": {"agree": 1, "disagree": 0}, "mean_difference": -0.085, "mean_absolute_difference_as_percent_of_the_mean_size": 0.1, "mean_absolute_difference_in_changes_between_members_as_percent_of_their_mean_size": 8.3}}}, {"quantity": "shift from free AlMe3's Al bonded to 3 C, in eV", "methods_and_checks": ["Plane-wave PAW DFT in VASP 6.6.1, as the difference of total energies with and without a core hole, corrected on a surface for the hole's periodic images. Each functional takes the same structure, which r²SCAN+rVV10 in our DFT code relaxed, mostly from a learned potential's proposal. Each element's binding energies are tied to one measured line, so the functionals' agreement on their size shows little, and it's their changes between members that test them. The runs have a frozen core, and on our test molecules r²SCAN's 2p shifts of Al, Si, P and S were on average 6 to 7% larger than all-electron PySCF's, by up to 0.6 eV, and some metals' were off by as large a share or more. A small shift whose initial- and final-state parts nearly cancel can be off by a larger one. A member with unlike atoms of an element gives the sort that its note names. Unless the quantity names an element, that atom can be of another element from one member to the next, as the one that binds comes first. Outside metals each face has its own zero, its vacuum level, so a change of binding energy between faces includes that of their potentials, and spectra wouldn't show it as it stands. Members can differ in their site and coverage, and their own records have the known errors."], "members": [{"member": "hydroxylated α-Al₂O₃(0001), with 15.3 bridging OH per nm²", "note": "2p3/2 of Al in AlMe3, bonded to 3 C, and to O of the surface; counted from free AlMe3's Al bonded to 3 C; its sort is unchecked against measurements", "r²SCAN": -2.46, "HSE06": -2.51, "PBEsol": -2.51}, {"member": "amorphous Al₂O₃ with 7.2 OH per nm²", "note": "2p3/2 of Al in AlMe3, bonded to 3 C, and to O of the surface; counted from free AlMe3's Al bonded to 3 C; its sort is unchecked against measurements", "r²SCAN": -2.34, "HSE06": -2.38, "PBEsol": -2.41}], "agreement": {"margin": 0.1, "all methods": {"on_each_member's_sign": {"agree": 2, "disagree": 0}, "on_each_pair's_order": {"agree": 0, "disagree": 0, "too_close_to_tell": 1}}, "HSE06 against r²SCAN": {"on_each_member's_sign": {"agree": 2, "disagree": 0}, "on_each_pair's_order": {"agree": 1, "disagree": 0}, "mean_difference": -0.045, "mean_absolute_difference_as_percent_of_the_mean_size": 1.9, "mean_absolute_difference_in_changes_between_members_as_percent_of_their_mean_size": 8.3}, "PBEsol against r²SCAN": {"on_each_member's_sign": {"agree": 2, "disagree": 0}, "on_each_pair's_order": {"agree": 0, "disagree": 0, "too_close_to_tell": 1}, "mean_difference": -0.06, "mean_absolute_difference_as_percent_of_the_mean_size": 2.5, "mean_absolute_difference_in_changes_between_members_as_percent_of_their_mean_size": 16.7}}}, {"quantity": "C 1s binding energy from the clean face's vacuum level, in eV", "methods_and_checks": ["Plane-wave PAW DFT in VASP 6.6.1, as the difference of total energies with and without a core hole, corrected on a surface for the hole's periodic images. Each functional takes the same structure, which r²SCAN+rVV10 in our DFT code relaxed, mostly from a learned potential's proposal. Each element's binding energies are tied to one measured line, so the functionals' agreement on their size shows little, and it's their changes between members that test them. The runs have a frozen core, and on our test molecules r²SCAN's 2p shifts of Al, Si, P and S were on average 6 to 7% larger than all-electron PySCF's, by up to 0.6 eV, and some metals' were off by as large a share or more. A small shift whose initial- and final-state parts nearly cancel can be off by a larger one. A member with unlike atoms of an element gives the sort that its note names. Unless the quantity names an element, that atom can be of another element from one member to the next, as the one that binds comes first. Outside metals each face has its own zero, its vacuum level, so a change of binding energy between faces includes that of their potentials, and spectra wouldn't show it as it stands. Members can differ in their site and coverage, and their own records have the known errors."], "members": [{"member": "hydroxylated α-Al₂O₃(0001), with 15.3 bridging OH per nm²", "note": "1s of C in AlMe3, bonded to 3 H and Al; its sort is unchecked against measurements", "r²SCAN": 287.64, "HSE06": 287.64, "PBEsol": 287.74}, {"member": "amorphous Al₂O₃ with 7.2 OH per nm²", "note": "1s of C in AlMe3, bonded to 3 H and Al; its sort is unchecked against measurements", "r²SCAN": 287.87, "HSE06": 287.89, "PBEsol": 287.93}], "agreement": {"margin": 0.1, "all methods": {"on_each_member's_sign": {"agree": 2, "disagree": 0}, "on_each_pair's_order": {"agree": 1, "disagree": 0}}, "HSE06 against r²SCAN": {"on_each_member's_sign": {"agree": 2, "disagree": 0}, "on_each_pair's_order": {"agree": 1, "disagree": 0}, "mean_difference": 0.01, "mean_absolute_difference_as_percent_of_the_mean_size": 0.0, "mean_absolute_difference_in_changes_between_members_as_percent_of_their_mean_size": 8.7}, "PBEsol against r²SCAN": {"on_each_member's_sign": {"agree": 2, "disagree": 0}, "on_each_pair's_order": {"agree": 1, "disagree": 0}, "mean_difference": 0.08, "mean_absolute_difference_as_percent_of_the_mean_size": 0.0, "mean_absolute_difference_in_changes_between_members_as_percent_of_their_mean_size": 17.4}}}, {"quantity": "shift from free AlMe3's C bonded to 3 H and Al, in eV", "methods_and_checks": ["Plane-wave PAW DFT in VASP 6.6.1, as the difference of total energies with and without a core hole, corrected on a surface for the hole's periodic images. Each functional takes the same structure, which r²SCAN+rVV10 in our DFT code relaxed, mostly from a learned potential's proposal. Each element's binding energies are tied to one measured line, so the functionals' agreement on their size shows little, and it's their changes between members that test them. The runs have a frozen core, and on our test molecules r²SCAN's 2p shifts of Al, Si, P and S were on average 6 to 7% larger than all-electron PySCF's, by up to 0.6 eV, and some metals' were off by as large a share or more. A small shift whose initial- and final-state parts nearly cancel can be off by a larger one. A member with unlike atoms of an element gives the sort that its note names. Unless the quantity names an element, that atom can be of another element from one member to the next, as the one that binds comes first. Outside metals each face has its own zero, its vacuum level, so a change of binding energy between faces includes that of their potentials, and spectra wouldn't show it as it stands. Members can differ in their site and coverage, and their own records have the known errors."], "members": [{"member": "hydroxylated α-Al₂O₃(0001), with 15.3 bridging OH per nm²", "note": "1s of C in AlMe3, bonded to 3 H and Al; counted from free AlMe3's C bonded to 3 H and Al; its sort is unchecked against measurements", "r²SCAN": -1.82, "HSE06": -1.84, "PBEsol": -1.81}, {"member": "amorphous Al₂O₃ with 7.2 OH per nm²", "note": "1s of C in AlMe3, bonded to 3 H and Al; counted from free AlMe3's C bonded to 3 H and Al; its sort is unchecked against measurements", "r²SCAN": -1.58, "HSE06": -1.59, "PBEsol": -1.61}], "agreement": {"margin": 0.1, "all methods": {"on_each_member's_sign": {"agree": 2, "disagree": 0}, "on_each_pair's_order": {"agree": 1, "disagree": 0}}, "HSE06 against r²SCAN": {"on_each_member's_sign": {"agree": 2, "disagree": 0}, "on_each_pair's_order": {"agree": 1, "disagree": 0}, "mean_difference": -0.015, "mean_absolute_difference_as_percent_of_the_mean_size": 0.9, "mean_absolute_difference_in_changes_between_members_as_percent_of_their_mean_size": 4.2}, "PBEsol against r²SCAN": {"on_each_member's_sign": {"agree": 2, "disagree": 0}, "on_each_pair's_order": {"agree": 1, "disagree": 0}, "mean_difference": -0.01, "mean_absolute_difference_as_percent_of_the_mean_size": 1.2, "mean_absolute_difference_in_changes_between_members_as_percent_of_their_mean_size": 16.7}}}, {"quantity": "shift from the substrate's own line, of a surface atom that the species has changed, in eV", "methods_and_checks": ["Plane-wave PAW DFT in VASP 6.6.1, as the difference of total energies with and without a core hole, corrected on a surface for the hole's periodic images. Each functional takes the same structure, which r²SCAN+rVV10 in our DFT code relaxed, mostly from a learned potential's proposal. Each element's binding energies are tied to one measured line, so the functionals' agreement on their size shows little, and it's their changes between members that test them. The runs have a frozen core, and on our test molecules r²SCAN's 2p shifts of Al, Si, P and S were on average 6 to 7% larger than all-electron PySCF's, by up to 0.6 eV, and some metals' were off by as large a share or more. A small shift whose initial- and final-state parts nearly cancel can be off by a larger one. A member with unlike atoms of an element gives the sort that its note names. Unless the quantity names an element, that atom can be of another element from one member to the next, as the one that binds comes first. Outside metals each face has its own zero, its vacuum level, so a change of binding energy between faces includes that of their potentials, and spectra wouldn't show it as it stands. Members can differ in their site and coverage, and their own records have the known errors."], "members": [{"member": "hydroxylated α-Al₂O₃(0001), with 15.3 bridging OH per nm²", "note": "1s of surface O bonded to H and 2 Al, and to Al of the species; its sort is unchecked against measurements", "r²SCAN": 2.17, "HSE06": 2.17, "PBEsol": 2.0}, {"member": "amorphous Al₂O₃ with 7.2 OH per nm²", "note": "1s of surface O bonded to H and Al, and to Al of the species; its sort is unchecked against measurements", "r²SCAN": 1.6, "HSE06": 1.58, "PBEsol": 1.51}], "agreement": {"margin": 0.1, "all methods": {"on_each_member's_sign": {"agree": 2, "disagree": 0}, "on_each_pair's_order": {"agree": 1, "disagree": 0}}, "HSE06 against r²SCAN": {"on_each_member's_sign": {"agree": 2, "disagree": 0}, "on_each_pair's_order": {"agree": 1, "disagree": 0}, "mean_difference": -0.01, "mean_absolute_difference_as_percent_of_the_mean_size": 0.5, "mean_absolute_difference_in_changes_between_members_as_percent_of_their_mean_size": 3.5}, "PBEsol against r²SCAN": {"on_each_member's_sign": {"agree": 2, "disagree": 0}, "on_each_pair's_order": {"agree": 1, "disagree": 0}, "mean_difference": -0.13, "mean_absolute_difference_as_percent_of_the_mean_size": 6.9, "mean_absolute_difference_in_changes_between_members_as_percent_of_their_mean_size": 14.0}}}]}